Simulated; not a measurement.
{"material": "amorphous SiO₂/largely crystalline HfO₂ with an oxide layer of 75% Ti and 25% Mg", "family": "dipole layers between amorphous silica and largely crystalline hafnia", "design": {"dopant": "Mg", "codopant": "Ti", "share": 75}, "added_cations_1e14_per_cm2": {"Mg": 1.81, "Ti": 5.44}, "method": "Learned potentials made this structure. NEP89 quenched the two films, and PET-MAD relaxed them, and then, with every mass set to 25 u, melted the middle of the stack at 5000 K, held it at 3200 K for 4.5 ps, cooled it to 1400 K in 9 ps and then to 100 K, and relaxed it. r²SCAN at 500 eV (PAW, Γ point, dipole correction) then relaxed it for up to 12 steps, towards 0.12 eV/Å. Atoms tagged 0 stayed where the potentials put them, and those tagged 2 moved as one body. The undoped stacks' and crystalline oxides' values were calculated beforehand in the DFT code, with the same PAW files. A threshold shift is the vacuum step of a blank, which is the same stack with a layer of HfO₂, less this stack's.", "check_against_measurements": "This method missed its check: for six elements, differences between mean shifts were 0.32 V off, where 0.25 was allowed and predicting no change gives 0.44. That supports a large change's direction, and not its size. The other quantities are unchecked. Measured with Ti alone, in other stacks: about +0.25 V for 1 nm of its oxide (Maeng et al., Applied Physics Letters 96, 082905, 2010).", "limits": "There is no silicon channel, gate metal or fixed charge, and the layer was put at the interface by hand. The potentials have no explicit long-range electrostatics. PET-MAD's energies favour large dipoles more than r²SCAN's do, so it probably exaggerates differences between layers. The slab's free faces can set its gap. The melt's height is fixed by an assumed volume for each oxide, which the added thickness mostly repeats.", "note": "This is one small glass. Its step scatters from glass to glass by 0.6 to 1.2 V, depending on the layer, so only the mean of many is a prediction. A state's shares are as the DFT code divides it among the atoms, and another division would give other shares.", "zero_of_the_shifts": "The blank only adds HfO₂ to HfO₂, which should shift nothing, yet its vacuum step lies 0.26 ± 0.05 V from that of the stack with no layer, for an unknown cause. So the zero of these shifts is unsure by about that much, and those from the blank were mostly more negative than the measured ones. This layer's mean shift is negative from the blank and positive from the stack with no layer, so the calculation doesn't show which way it moves a threshold.", "threshold_shift_of_all_cells_V": {"mean": -0.209, "standard_error": 0.064, "cells": 125, "mean_from_the_stack_with_no_layer": 0.057}, "r2SCAN": {"vacuum_step_hafnia_less_silica_eV": -1.136, "slab_gap_eV": 2.462, "highest_filled_state_shares": {"O": 0.96, "Si": 0.03, "Hf": 0.0, "Ti": 0.01, "Mg": 0.0}, "lowest_empty_state_shares": {"O": 0.18, "Si": 0.0, "Hf": 0.02, "Ti": 0.8, "Mg": 0.0}, "threshold_shift_V": -0.365, "largest_force_left_eV_per_angstrom": 0.088, "dopants": {"Mg": {"effective_coordination_number": 3.82, "oxygen_bond_angstrom": 2.019, "share_of_its_oxygens_on_Si": 0.86, "share_of_its_oxygens_on_Hf": 0.14}, "Ti": {"effective_coordination_number": 4.23, "oxygen_bond_angstrom": 1.857, "share_of_its_oxygens_on_Si": 0.36, "share_of_its_oxygens_on_Hf": 0.5}}, "Si_O_Si_bridges": 42, "oxygens_on_one_Si": 13, "O_O_bonds": 0}, "structure_from_the_learned_potentials": {"cell_angstrom": [10.5, 10.5, 29.0], "elements": "O Si O O O O Si O O O Si O O O Si O O Si O Si O Si O O O Si O Si Si O Si Si O O O O Si O O O O O Si O O O O O Si Si Si Si O O O O O O O O Si O O Si Si Si O O Si O Si O O Hf O Hf Hf Hf Hf O Hf O Hf Hf O O Hf O Hf O Hf O Hf O O Hf O O O Hf O Hf O O O O O O O O O O Hf O O O O O O O O O O O Hf Hf Hf O Hf O O Hf O O O O Hf O Hf O Hf O O O O Ti Ti O O O O O O O O O O Ti Mg O Mg O Ti O Ti Ti", "tags": "0101000010011010010001010111010000100011110111101101010110111110100100111122112212211212121122221111122122211221212221111222122111121211122221211111111111111111111111", "positions_angstrom": [[2.121, 7.28, 5.365], [6.749, 9.429, 9.795], [10.264, 1.556, 8.1], [1.295, 7.075, 15.57], [2.691, 8.242, 7.854], [8.355, 8.876, 6.919], [4.831, 10.38, 6.249], [0.05, 10.174, 6.139], [5.41, 1.584, 11.251], [6.27, 8.581, 8.487], [0.687, 0.964, 6.876], [0.978, 6.888, 12.551], [1.436, 2.468, 10.024], [10.127, 7.461, 5.736], [1.987, 6.746, 11.274], [0.096, 8.623, 8.152], [5.405, 4.219, 6.515], [5.993, 4.845, 10.067], [1.073, 3.748, 7.705], [0.381, 2.865, 8.859], [3.674, 9.359, 5.67], [9.6, 4.496, 11.024], [3.021, 3.514, 5.842], [8.447, 10.161, 13.472], [0.8, 4.905, 5.381], [6.868, 1.855, 10.592], [8.517, 7.167, 12.495], [0.797, 8.58, 15.389], [0.868, 6.426, 5.949], [6.76, 3.36, 9.901], [1.425, 3.586, 6.129], [3.498, 0.993, 8.471], [4.831, 1.484, 5.774], [4.603, 10.494, 7.841], [7.163, 0.53, 9.613], [6.742, 6.724, 6.758], [9.913, 8.779, 6.69], [4.023, 2.496, 8.073], [3.394, 0.563, 10.017], [3.347, 5.266, 13.58], [6.457, 1.329, 13.954], [9.545, 6.065, 10.439], [6.857, 8.356, 7.001], [4.93, 4.613, 11.236], [2.121, 5.176, 10.801], [9.659, 3.62, 9.649], [6.948, 6.092, 10.508], [1.055, 6.288, 7.567], [3.471, 4.973, 11.844], [8.235, 6.97, 10.878], [1.317, 7.613, 8.457], [8.247, 9.14, 14.743], [0.813, 2.128, 5.726], [9.699, 8.397, 14.831], [2.126, 0.716, 7.619], [3.722, 0.017, 12.572], [1.243, 1.44, 12.458], [6.137, 9.443, 6.005], [6.296, 5.155, 14.123], [1.437, 7.648, 10.059], [4.505, 0.252, 11.164], [0.276, 3.868, 11.982], [2.95, 3.341, 12.125], [5.452, 5.758, 7.128], [7.981, 1.297, 13.38], [3.242, 7.932, 6.337], [4.287, 6.706, 6.521], [5.48, 9.489, 10.826], [4.372, 2.923, 6.53], [5.309, 5.519, 8.735], [1.515, 2.853, 11.608], [8.021, 8.512, 10.363], [5.905, 9.692, 17.871], [4.146, 5.743, 18.08], [2.588, 3.398, 21.614], [4.339, 4.812, 22.1], [4.495, 0.75, 18.387], [7.798, 0.619, 17.76], [4.338, 10.059, 22.113], [6.093, 5.924, 21.82], [6.258, 8.443, 19.52], [9.587, 3.394, 21.618], [0.838, 4.809, 22.1], [0.764, 5.635, 18.12], [0.894, 9.307, 19.938], [2.588, 0.672, 21.817], [9.505, 8.736, 19.536], [4.337, 8.685, 23.585], [5.93, 8.371, 16.201], [7.834, 3.436, 23.573], [2.778, 8.599, 19.492], [4.224, 2.161, 19.783], [9.589, 2.143, 23.202], [2.588, 8.646, 21.63], [4.335, 3.44, 23.571], [0.839, 10.057, 22.113], [7.964, 1.719, 11.798], [7.875, 7.267, 19.942], [2.951, 1.994, 17.618], [8.011, 5.828, 18.457], [2.302, 6.957, 18.393], [7.84, 4.81, 22.103], [0.838, 6.244, 23.631], [7.782, 9.872, 19.854], [4.339, 1.001, 23.63], [6.086, 3.399, 21.616], [6.086, 8.647, 21.63], [1.295, 9.383, 13.964], [7.708, 4.522, 19.95], [0.839, 1.0, 23.632], [0.841, 3.438, 23.571], [6.948, 7.386, 17.652], [2.589, 7.391, 23.209], [4.472, 9.795, 20.016], [7.844, 6.243, 23.634], [9.588, 0.666, 21.822], [6.09, 0.672, 21.82], [1.094, 1.65, 19.347], [4.122, 3.941, 15.852], [2.774, 10.087, 18.174], [9.877, 7.087, 18.445], [9.59, 5.922, 21.816], [9.587, 8.643, 21.629], [4.338, 6.245, 23.629], [5.991, 3.454, 19.545], [7.837, 10.057, 22.115], [6.089, 2.148, 23.201], [6.056, 4.871, 18.02], [2.415, 3.11, 19.484], [6.505, 1.654, 18.916], [7.71, 9.885, 16.069], [2.589, 2.148, 23.199], [4.579, 7.339, 19.21], [2.587, 5.924, 21.815], [9.532, 4.745, 17.414], [9.654, 10.437, 18.256], [9.682, 3.249, 15.806], [7.839, 0.998, 23.635], [9.59, 7.39, 23.209], [0.839, 8.685, 23.585], [6.09, 7.393, 23.211], [4.216, 4.657, 19.853], [7.834, 8.684, 23.587], [5.369, 1.386, 16.59], [1.171, 4.051, 15.339], [7.991, 5.561, 13.523], [2.478, 2.988, 16.117], [4.648, 6.697, 16.159], [9.016, 2.181, 14.225], [0.985, 4.706, 19.85], [3.056, 1.54, 14.814], [0.903, 9.614, 16.564], [2.456, 4.422, 17.739], [9.174, 5.034, 14.678], [4.76, 9.677, 15.195], [8.405, 2.236, 16.94], [3.542, 6.776, 11.707], [4.978, 0.928, 14.959], [1.342, 5.696, 14.184], [8.342, 4.49, 12.075], [10.193, 8.272, 12.867], [0.679, 1.934, 16.54], [2.244, 0.437, 13.527], [7.148, 7.94, 14.653], [0.999, 0.592, 17.838], [4.663, 5.306, 14.839]]}, "structure_after_r2SCAN": {"cell_angstrom": [10.5, 10.5, 29.0], "elements": "O Si O O O O Si O O O Si O O O Si O O Si O Si O Si O O O Si O Si Si O Si Si O O O O Si O O O O O Si O O O O O Si Si Si Si O O O O O O O O Si O O Si Si Si O O Si O Si O O Hf O Hf Hf Hf Hf O Hf O Hf Hf O O Hf O Hf O Hf O Hf O O Hf O O O Hf O Hf O O O O O O O O O O Hf O O O O O O O O O O O Hf Hf Hf O Hf O O Hf O O O O Hf O Hf O Hf O O O O Ti Ti O O O O O O O O O O Ti Mg O Mg O Ti O Ti Ti", "tags": "0101000010011010010001010111010000100011110111101101010110111110100100111122112212211212121122221111122122211221212221111222122111121211122221211111111111111111111111", "positions_angstrom": [[2.121, 7.28, 5.365], [6.781, 9.446, 9.769], [10.264, 1.556, 8.1], [1.324, 7.108, 15.525], [2.691, 8.242, 7.854], [8.355, 8.876, 6.919], [4.831, 10.38, 6.249], [0.05, 10.174, 6.139], [5.442, 1.607, 11.188], [6.27, 8.581, 8.487], [0.687, 0.964, 6.876], [1.028, 6.876, 12.504], [1.445, 2.47, 10.012], [10.127, 7.461, 5.736], [2.036, 6.753, 11.229], [0.096, 8.623, 8.152], [5.405, 4.219, 6.515], [6.032, 4.856, 10.044], [1.073, 3.748, 7.705], [0.381, 2.865, 8.859], [3.674, 9.359, 5.67], [9.634, 4.525, 10.993], [3.021, 3.514, 5.842], [8.508, 10.195, 13.381], [0.8, 4.905, 5.381], [6.899, 1.874, 10.528], [8.574, 7.195, 12.427], [0.837, 8.611, 15.293], [0.868, 6.426, 5.949], [6.792, 3.379, 9.843], [1.425, 3.586, 6.129], [3.498, 0.993, 8.471], [4.831, 1.484, 5.774], [4.603, 10.494, 7.841], [7.189, 0.542, 9.557], [6.742, 6.724, 6.758], [9.913, 8.779, 6.69], [4.023, 2.496, 8.073], [3.402, 0.553, 10.014], [3.376, 5.316, 13.51], [6.508, 1.329, 13.863], [9.584, 6.082, 10.379], [6.857, 8.356, 7.001], [4.992, 4.626, 11.234], [2.18, 5.193, 10.731], [9.665, 3.626, 9.636], [6.988, 6.11, 10.462], [1.055, 6.288, 7.567], [3.518, 4.998, 11.79], [8.275, 6.99, 10.819], [1.317, 7.613, 8.457], [8.293, 9.169, 14.642], [0.813, 2.128, 5.726], [9.741, 8.42, 14.749], [2.126, 0.716, 7.619], [3.769, 0.045, 12.542], [1.273, 1.48, 12.446], [6.137, 9.443, 6.005], [6.334, 5.161, 14.05], [1.441, 7.674, 10.054], [4.546, 0.27, 11.132], [0.322, 3.918, 11.949], [2.989, 3.368, 12.085], [5.452, 5.758, 7.128], [8.032, 1.322, 13.296], [3.242, 7.932, 6.337], [4.287, 6.706, 6.521], [5.529, 9.511, 10.818], [4.372, 2.923, 6.53], [5.309, 5.519, 8.735], [1.549, 2.884, 11.586], [8.063, 8.533, 10.307], [5.944, 9.717, 17.75], [4.208, 5.802, 18.004], [2.658, 3.446, 21.49], [4.409, 4.86, 21.976], [4.556, 0.794, 18.284], [7.841, 0.643, 17.66], [4.408, 10.107, 21.989], [6.163, 5.972, 21.696], [6.325, 8.486, 19.406], [9.657, 3.442, 21.494], [0.908, 4.857, 21.976], [0.837, 5.676, 17.972], [0.962, 9.359, 19.805], [2.658, 0.72, 21.693], [9.576, 8.774, 19.416], [4.407, 8.733, 23.461], [5.964, 8.392, 16.09], [7.904, 3.485, 23.448], [2.846, 8.644, 19.378], [4.292, 2.214, 19.675], [9.659, 2.191, 23.078], [2.658, 8.694, 21.506], [4.405, 3.488, 23.447], [0.909, 10.106, 21.989], [8.01, 1.751, 11.717], [7.944, 7.311, 19.826], [3.017, 2.037, 17.53], [8.077, 5.874, 18.346], [2.365, 7.002, 18.294], [7.91, 4.858, 21.979], [0.908, 6.292, 23.507], [7.843, 9.916, 19.723], [4.409, 1.049, 23.506], [6.155, 3.448, 21.492], [6.156, 8.695, 21.506], [1.335, 9.366, 13.846], [7.771, 4.568, 19.825], [0.909, 1.048, 23.508], [0.911, 3.486, 23.446], [6.988, 7.416, 17.54], [2.659, 7.439, 23.085], [4.542, 9.846, 19.895], [7.914, 6.292, 23.509], [9.658, 0.715, 21.698], [6.16, 0.72, 21.695], [1.171, 1.679, 19.264], [4.177, 3.894, 15.687], [2.838, 10.12, 18.056], [9.958, 7.12, 18.34], [9.66, 5.97, 21.691], [9.656, 8.691, 21.504], [4.408, 6.293, 23.505], [6.055, 3.496, 19.426], [7.907, 10.105, 21.991], [6.159, 2.196, 23.076], [6.106, 4.903, 17.904], [2.48, 3.156, 19.37], [6.562, 1.693, 18.807], [7.764, 9.908, 15.972], [2.659, 2.196, 23.075], [4.637, 7.39, 19.13], [2.657, 5.972, 21.691], [9.588, 4.783, 17.306], [9.718, 10.461, 18.137], [9.724, 3.287, 15.724], [7.909, 1.046, 23.511], [9.66, 7.438, 23.085], [0.909, 8.733, 23.461], [6.16, 7.441, 23.087], [4.282, 4.706, 19.75], [7.904, 8.732, 23.462], [5.457, 1.411, 16.493], [1.208, 4.106, 15.266], [8.02, 5.608, 13.469], [2.508, 3.011, 16.029], [4.689, 6.703, 16.075], [9.057, 2.218, 14.142], [1.06, 4.756, 19.712], [3.078, 1.532, 14.761], [0.976, 9.7, 16.416], [2.544, 4.468, 17.608], [9.198, 5.081, 14.618], [4.792, 9.71, 15.112], [8.478, 2.253, 16.854], [3.593, 6.806, 11.634], [5.022, 0.959, 14.876], [1.391, 5.736, 14.129], [8.376, 4.524, 12.034], [10.258, 8.29, 12.768], [0.741, 1.999, 16.473], [2.278, 0.447, 13.48], [7.189, 7.973, 14.543], [1.051, 0.62, 17.758], [4.702, 5.311, 14.758]]}, "run_times": ["melt and quench of 2 cells with the learned potential PET-MAD, 64 runs (166 atoms): 2,293 to 5,733 s each on 4 vCPUs (AMD EPYC, Intel Xeon).", "r²SCAN relaxation, 127 runs (166 atoms): 90 to 1,188 s each on 16 vCPUs (AMD EPYC, Intel Xeon).", "HSE06 single point, 4 runs (166 atoms): 429 to 590 s each on 16 vCPUs (AMD EPYC)."]}